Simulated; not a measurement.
{"subject": "Segregation of Ge in place of Cu to the coincidence interface of Al-terminated θ-CuAl2(001) with two sheets of graphene", "series": ["Guests in place of Cu at the coincidence interface of Al-terminated θ-CuAl2(001) with two sheets of graphene, in which the guest changes", "Ge in place of Cu at the interfaces of CuAl2 (θ phase), in which the other material or the faces that meet changes"], "method": "Plane-wave PAW r²SCAN+rVV10, at a cutoff of 450 eV, with no spin–orbit coupling, zero-point energy or entropy. The periodic cell has 170 sites and one guest for every 1.08 nm² of the interface, 8.5 Å from its images. Its size is fixed, and its second interface, whose atoms are held, is 13.3 Å away across the CuAl2. The learned potential PET-MAD proposed forms at the interface from 32 starts. r²SCAN+rVV10 relaxed 6 of those forms, mostly the likeliest to be lowest. The perfect crystal, in a cell of 96 sites, was searched likewise. Throughout, the perfect crystal included, the guest replaces one Cu atom. It may prefer another sort of site, which isn't compared here. A guest beside a vacancy wasn't tried, and a large one may lie lower there. Nor was it tried on the sites of the C or inside that, where it may lie lower. Relaxations ran to 0.015 eV/Å, looser than the program's default, on 5 k-points with a Gaussian smearing of 0.25 eV. Each energy is a single point on 27 k-points, at a smearing of 0.15 eV, with a search for lower electronic states, extrapolated to no smearing. In those the program solves a few k-points and interpolates to the rest, which isn't its default, and the search's trials take a coarser mesh. The other cells' meshes are about as dense. The other methods are such single points on r²SCAN+rVV10's lowest structures, scaled to their own volume of CuAl2: rev-vdW-DF2 (390 eV, lengths × 1.0121) and RPBE+D4 (390 eV, lengths × 0.9952). Neighbours are an element's atoms up to 1.25 times as far as its nearest. A Bader charge is left out where the program warned that the basins are ill-defined. A segregation energy is a form's energy less that of the guest's lowest form in the perfect crystal, so a negative one means that the interface binds it. Whether the guest would dissolve or precipitate isn't tested.", "known_errors": "In our tests on 6 cases at interfaces, twice the area moved the lowest segregation energy by 0.04 eV on average (8% of the mean size, and at most 0.11 eV), and the change in the work of separation by 0.07 eV on average (8% of the mean size, and at most 0.18 eV). Harder searches on other potentials found a form over 0.05 eV lower, in the bulk or at the interface, in none of 20 random cases, and on the faces in 4 of 20. None of those tests had a compound wire or SiO2. ", "lab_check": "Too few measurements could be compared to pass or fail our segregation energies at interfaces. Against the only one, a loosely measured enthalpy at Al's interface with Al₂O₃, r²SCAN bound the guest too weakly, by 57% of the measured size.", "clean_interface": {"method": "r²SCAN+rVV10", "surface_cells_of_wire_and_partner": [3, 20], "angle_between_their_shortest_lattice_vectors_deg": 15.0, "wire_strain_percent": 0, "partner_principal_strains_percent": [3.5, -0.4], "wire_thickness_A": 13.3, "partner_thickness_A": 6.5, "wire_atoms_in_a_full_layer": 18, "wire_atoms_added_at_the_interface": 0, "wires_outer_layers": [{"atoms": 12, "spacing_from_the_partners_first_layer_A": 3.49}, {"atoms": 6, "spacing_from_the_partners_first_layer_A": 4.45}], "pairs_across_the_interface": {"Al-C": {"shortest_A": 3.5}, "Cu-C": {"shortest_A": 4.48}}, "work_of_separation_J_m2": 0.35, "work_of_parting_one_layer_within_the_wire_J_m2": 2.4, "found_by": "learned potentials' searches over translations and the number of the wire's formula units, with the lowest forms relaxed in r²SCAN+rVV10. The orientation and termination were chosen, and the interface was kept sharp."}, "doubts": ["Some of these results are doubtful; see the notes after them."], "in_the_perfect_crystal": [{"form": "in place of Cu", "r²SCAN+rVV10": {"site_without_the_guest": {"neighbours": "2 Cu at a mean 2.39 Å and 8 Al at a mean 2.55 Å", "Voronoi_volume_A3": 12.0}, "guest_to_neighbours_A": {"Cu": [2.39, 2.39], "Al": [2.67, 2.67, 2.67, 2.68, 2.68, 2.68, 2.68, 2.68]}, "guest_Voronoi_volume_A3": 13.5, "largest_move_of_the_host_A": 0.13, "guest_Bader_charge_e": -1.95}}], "at_the_interface": [{"form": "in place of Cu, 2.7 Å from the plane", "such_places_per_nm2": 1.86, "r²SCAN+rVV10": {"site_without_the_guest": {"neighbours": "1 Cu at a mean 2.47 Å and 8 Al at a mean 2.54 Å", "Voronoi_volume_A3": 13.6}, "guest_off_that_site_A": 0.39, "guest_to_neighbours_A": {"Al": [2.6, 2.6, 2.61, 2.61, 2.85, 2.85, 2.89, 2.9], "Cu": [2.66]}, "guest_Voronoi_volume_A3": 17.6, "largest_move_of_the_host_A": 0.29, "segregation_energy_eV": -0.4}}, {"form": "in place of Cu, 2.7 Å from the plane", "such_places_per_nm2": 1.86, "r²SCAN+rVV10": {"site_without_the_guest": {"neighbours": "1 Cu at a mean 2.45 Å and 8 Al at a mean 2.53 Å", "Voronoi_volume_A3": 13.4}, "guest_off_that_site_A": 0.39, "guest_to_neighbours_A": {"Al": [2.6, 2.6, 2.61, 2.61, 2.83, 2.85, 2.88, 2.89], "Cu": [2.64]}, "guest_Voronoi_volume_A3": 17.5, "largest_move_of_the_host_A": 0.35, "segregation_energy_eV": -0.36}}, {"form": "in place of Cu, 2.7 Å from the plane", "such_places_per_nm2": 1.86, "r²SCAN+rVV10": {"site_without_the_guest": {"neighbours": "1 Cu at a mean 2.45 Å and 8 Al at a mean 2.53 Å", "Voronoi_volume_A3": 13.4}, "guest_off_that_site_A": 0.39, "guest_to_neighbours_A": {"Al": [2.59, 2.6, 2.6, 2.61, 2.84, 2.85, 2.87, 2.88], "Cu": [2.64]}, "guest_Voronoi_volume_A3": 17.5, "largest_move_of_the_host_A": 0.6, "segregation_energy_eV": -0.34}}], "lowest_form": {"segregation_energy_eV": {"r²SCAN+rVV10": -0.4, "rev-vdW-DF2": -0.37, "RPBE+D4": -0.4}, "agreement": "The methods agree on the sign. In r²SCAN+rVV10, rev-vdW-DF2 and RPBE+D4 the interface binds the guest. They span 0.03 eV, or 8% of the largest."}, "cohesion": {"method": "The cell is parted between its two materials by 13 Å of vacuum, with a dipole correction, and relaxed. The change in the work of separation is the guest's energy on the faces less that in its lowest form at the interface (Rice and Wang's measure), so a positive one strengthens it and a negative one embrittles it. This is ideal brittle parting, with no plasticity, and it matters only as far as the guest gathers there. r²SCAN+rVV10 relaxed 2 of the potential's forms on the faces. The two materials stay joined at the cell's second interface.", "lab_check": "This sort missed its lab check, of the sign of a guest's effect on adhesion. With the guest in the lowest form that counted on either face, r²SCAN (in some cases r²SCAN+rVV10) had the right sign in 12 of 13 cases where it lowers a measured adhesion, and in 6 of 11 where it raises one (3 of 11 before we found values on oxides' faces unsound, and stopped counting them). With the guest kept on the wire's face those were 9 of 13 and 9 of 11. Most of the measurements are loose, and a bare face can be far more reactive than a real one.", "doubts": ["Some of these results are doubtful; see the notes after them."], "with_the_guest_on_the_face_of_the_wire": {"form": "1.3 Å beyond the outermost plane of the face of CuAl2, with one Cu site left empty 2.3 Å away", "r²SCAN+rVV10": {"site_without_the_guest": {"neighbours": "1 Cu at a mean 2.46 Å and 8 Al at a mean 2.53 Å", "Voronoi_volume_A3": 13.7}, "guest_off_that_site_A": 2.27, "guest_to_neighbours_A": {"Al": [2.57, 2.57, 2.57, 2.57]}, "largest_move_of_the_host_A": 0.14, "guest_Bader_charge_e": -1.7, "change_in_work_function_eV": 0.29, "segregation_energy_eV": -0.44}, "change_in_work_of_separation_eV_per_guest": {"r²SCAN+rVV10": -0.04, "rev-vdW-DF2": -0.03, "RPBE+D4": 0.0}, "at_this_coverage": {"r²SCAN+rVV10": {"J_m2": -0.01, "percent_of_the_clean_work": -1.7}}, "agreement": "In r²SCAN+rVV10, rev-vdW-DF2 and RPBE+D4 the value is within 0.05 eV of zero."}, "with_the_guest_on_the_face_of_the_other_material": "No form there counted, so there's no value, though that parting may be the easier one.", "notes_on_the_results": {"doubts": ["In RPBE+D4, on the faces, the program questioned a state or an energy (dispersion_reference_change)."]}}, "structure": {"about": "The lowest form at the interface, relaxed in r²SCAN+rVV10, in Å, from the guest outwards. The interface is normal to z.", "cell": [[5.99, 5.99, 0.0], [-11.981, 5.99, 0.0], [-0.42, -0.42, 19.72]], "atoms": "Ge 0.00 0.00 0.00; Al 0.87 2.39 0.57; Al -0.87 -2.39 0.56; Al -2.34 1.00 0.58; Al 2.33 -1.00 0.59; Cu 0.00 0.00 -2.66; Al 2.10 0.97 -1.65; Al -2.11 -0.97 -1.65; Al -0.99 2.13 -1.69; Al 0.99 -2.13 -1.69; C 0.37 0.41 4.05; Al 3.99 0.93 0.55; C -0.63 -0.59 4.05; Al -4.00 -0.94 0.56; Al -1.08 4.06 0.58; Al 1.09 -4.06 0.59; Cu 3.00 2.99 -0.39; Cu -3.03 3.02 -0.47; Cu 3.04 -3.03 -0.47; C 1.76 0.01 4.05; C -0.04 1.80 4.05; Al 0.94 3.96 -1.76; Al -3.96 0.96 -1.76; Al -0.94 -3.96 -1.76; Al 3.96 -0.96 -1.76; C -0.23 -1.98 4.05; C -2.03 -0.19 4.05; Al 0.96 1.99 -4.01; Al -0.97 -2.01 -4.02; Al 2.01 -0.96 -4.03; Al -2.01 0.96 -4.03; C 2.17 -1.38 4.04; C -1.43 2.21 4.04; C 1.16 -2.39 4.05; C -2.43 1.20 4.04; C 2.76 1.01 4.05; C 0.97 2.81 4.05; Cu 2.99 2.99 -2.87; Cu -3.01 3.02 -2.91; Cu 3.02 -3.02 -2.91; C -1.23 -2.99 4.05; Cu -0.01 -0.01 -5.19; C -3.03 -1.19 4.05; C 2.36 2.40 4.05; C -2.63 -2.58 4.05; Al -5.10 2.06 0.51; Al 5.10 -2.06 0.51; C 3.56 -1.79 4.05; C -1.83 3.60 4.04; Al -2.05 5.05 -1.77; Al 2.05 -5.06 -1.77; C 1.57 -3.78 4.04; Al -3.94 -0.95 -4.11; Al 3.94 0.94 -4.11; Al 0.95 -3.94 -4.12; Al -0.94 3.94 -4.12; C -3.83 1.61 4.05; C 4.16 0.61 4.05; Cu -6.00 0.00 -0.48; Cu 6.00 0.00 -0.49; C -4.42 -0.79 4.05; C 4.56 -0.79 4.05; C -0.83 4.61 4.05; C 0.56 -4.79 4.05; C -4.83 0.61 4.05; C 3.96 -3.18 4.06; C 2.96 -4.19 4.06; C -3.23 4.01 4.05; C -4.23 3.00 4.06; Cu -5.99 0.01 -2.92; Cu 6.00 0.00 -2.92; Cu 2.99 2.98 -5.25; C 5.16 1.61 4.05; Cu 2.99 -2.98 -5.29; Cu -2.98 2.99 -5.29; Al 2.01 0.93 -6.43; Al 0.94 -2.04 -6.43; Al -2.04 -0.97 -6.43; Al -0.94 2.02 -6.44; Al -5.02 2.04 -4.13; Al 5.03 -2.03 -4.13; C -5.43 -1.79 4.05; C 5.96 -1.19 4.06; Al -6.92 2.05 -1.76; Al 6.92 -2.05 -1.77; C -0.66 -0.66 7.43; C -6.22 1.01 4.06; C -1.07 0.74 7.38; C 0.74 -1.07 7.39; C -0.06 1.73 7.36; C 1.74 -0.06 7.36; C 1.33 1.32 7.38; C 5.36 -3.59 4.06; Al 0.94 3.93 -6.46; Al -3.92 0.94 -6.48; Al 3.94 -0.93 -6.48; Cu -0.02 -0.03 -7.64; C 3.36 -5.58 4.06; C -1.67 -1.67 7.38; C -2.46 1.13 7.37; C 1.13 -2.46 7.38; C 6.36 -2.58 4.07; Cu -5.98 0.00 -5.29; Cu 5.99 0.01 -5.30; C -0.46 3.13 7.36; C 3.13 -0.47 7.36; C 6.96 -0.19 4.05; C -1.26 -3.06 7.36; C -3.06 -1.26 7.36; Al 8.05 -0.92 0.50; Al -8.06 0.90 0.49; C 0.13 -3.46 7.36; C -3.46 0.13 7.36; C 2.33 2.33 7.43; C -7.22 0.01 4.06; C -2.86 2.53 7.42; C 2.53 -2.86 7.44; C -1.85 3.54 7.37; C 3.54 -1.85 7.38; Al 5.03 2.05 -6.47; Al 2.06 -5.03 -6.47; Al -2.04 5.05 -6.47; C 4.13 0.54 7.37; C 3.74 1.93 7.38; Cu 2.97 2.97 -7.65; C -4.06 -2.26 7.39; Cu 3.01 -2.98 -7.67; Cu -2.98 3.00 -7.68; C -4.85 0.54 7.38; C 0.54 -4.85 7.37; C -4.26 2.93 7.40; C 2.94 -4.26 7.42; Al 0.91 2.00 -8.79; Al -8.01 0.96 -4.13; Al 2.02 -0.96 -8.80; Al 8.02 -0.96 -4.14; Al -2.07 0.94 -8.79; Al -1.00 -2.09 -8.79; C 4.92 -2.27 7.37; C -2.27 4.92 7.37; C -5.26 1.93 7.37; C 5.53 0.14 7.42; C 1.93 -5.26 7.37; C 8.35 -0.59 4.06; C -5.45 -1.87 7.38; C -5.85 -0.47 7.44; C 5.93 -1.27 7.40; Al 3.94 0.92 -8.79; Al 0.97 -3.92 -8.79; Al -3.95 -0.98 -8.80; Al -0.92 3.97 -8.79; Al -6.92 2.06 -6.47; Cu -0.50 -0.50 9.68; Al 6.95 -2.04 -6.49; C -4.66 4.33 7.37; Cu -5.98 0.01 -7.68; Cu 6.00 0.02 -7.69; C -3.66 5.33 7.36; C -6.65 2.33 7.36; Cu 2.49 2.49 9.68; Al -5.02 2.07 -8.80; Al 5.06 -2.02 -8.80; C -7.25 -0.06 7.42; Cu -3.36 2.61 9.67; Cu 2.61 -3.37 9.67; C -7.65 1.33 7.38; Al -3.92 5.07 -8.80; Cu 5.61 -0.37 9.67; Cu -6.37 -0.38 9.67; Al -8.00 0.98 -8.80"}, "notes_on_the_results": {"doubts": ["In RPBE+D4, at the interface, the program questioned a state or an energy (dispersion_reference_change)."]}, "run_times": ["r²SCAN+rVV10 stresses of the perfect crystal, for its lattice, in the DFT code (6 atoms): 122 s on 16 vCPUs (AMD EPYC).", "relaxations with the learned potential PET-MAD, which propose the guest's sites, 3 runs (96 to 170 atoms): 56 to 587 s each on 16 vCPUs (AMD EPYC).", "r²SCAN+rVV10 relaxation, 15 runs (96 to 170 atoms): 96 to 1,234 s each on 8 vCPUs (AMD EPYC, AMD EPYC 9755, Intel Xeon).", "r²SCAN+rVV10 single point, with a search for lower electronic states, in the DFT code, 2 runs (96 atoms): 404 to 481 s each on 8 vCPUs (AMD EPYC 9755, Intel Xeon).", "rev-vdW-DF2 stresses of the perfect crystal, for its lattice, in the DFT code (6 atoms): 88 s on 16 vCPUs (AMD EPYC).", "rev-vdW-DF2 single point, with a search for lower electronic states, in the DFT code, 2 runs (96 atoms): 165 to 248 s each on 8 vCPUs (AMD EPYC, AMD EPYC 9755).", "RPBE+D4 stresses of the perfect crystal, for its lattice, in the DFT code (6 atoms): 64 s on 16 vCPUs (AMD EPYC).", "RPBE+D4 single point, with a search for lower electronic states, in the DFT code, 2 runs (96 atoms): 210 to 246 s each on 8 vCPUs (AMD EPYC, AMD EPYC 9755).", "r²SCAN+rVV10 single point, with a search for lower electronic states, in the DFT code, 2 runs (170 atoms): 30 to 40 s each on one H200.", "r²SCAN+rVV10 single point, with a search for lower electronic states, in the DFT code, 5 runs (170 atoms): 37 to 49 s each on one H100.", "rev-vdW-DF2 single point, with a search for lower electronic states, in the DFT code, 3 runs (170 atoms): 25 to 26 s each on one H100.", "rev-vdW-DF2 single point, with a search for lower electronic states, in the DFT code, 2 runs (170 atoms): 19 to 22 s each on one H200.", "RPBE+D4 single point, with a search for lower electronic states, in the DFT code, 3 runs (170 atoms): 22 to 29 s each on one H100.", "RPBE+D4 single point, with a search for lower electronic states, in the DFT code, 2 runs (170 atoms): 18 to 20 s each on one H200.", "r²SCAN+rVV10 relaxation, 2 runs (170 atoms): 24 to 29 s each on one H100."]}